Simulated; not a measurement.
{"formula": "Zr4Ta2C5", "space_group": "C2/m", "property": "vacancy", "of": {"defect": "Zr vacancy", "charge": 0}, "method": {"name": "r²SCAN supercell, relaxed in a fixed cell", "program": "dft", "known_error": "In 25 pure metals the vacancy's energy was 0.3 eV from the measured one on average and up to 1.1 eV off; no alloy or metallic compound was checked, and of magnetic compounds only two oxides, whose O vacancies were 0.3 and 0.9 eV too high."}, "notes": ["It is in a supercell of 55 atoms that repeats every 9.4 Å.", "In the compound the chemical potential of Zr is at most its element's, and wherever it is lower, the vacancy costs less by as much.", "The values leave out spin–orbit coupling."], "values": {"formation_energy_with_its_atom_put_in_its_element_eV": 5.81, "the_same_with_no_atom_moved_eV": 6.48, "element_as": "ω-Zr (space group P6/mmm, lower in r²SCAN than its usual form)", "change_of_net_moment_muB": 0.0}, "structure": {"cell": {"a": 5.711, "b": 9.749, "c": 5.692, "beta": 110.96}, "sites": [["Zr", "8j", 0.246, 0.1752, 0.2504], ["Ta", "4i", 0.2295, 0, 0.7725], ["C", "2a", 0, 0, 0], ["C", "4g", 0, 0.3395, 0], ["C", "4h", 0, 0.1579, 0.5]], "relaxed_in": "r²SCAN", "starting_structure": "a calculated one, made by putting other elements into a structure from the Materials Project or the Crystallography Open Database and relaxing it with the learned potential PET-OMat"}, "ground_state": {"method": "r²SCAN", "program": "dft", "energy_above_hull_meV_per_atom": 0, "magnetic_order": "none"}, "notes_on_the_results": {"notes": ["Relaxing moves the nearest atoms: 5 C by 0.09 Å outwards on average.", "A learned potential (PET-OMat) gave DFT its first guess, and found no other low minimum by pushing the atoms around this vacancy."]}, "run_times": {"this_property": ["The learned potential PET-OMat, relaxations of a supercell with a vacancy (54 atoms, 1 defect position): 26 s on 16 vCPUs (AMD EPYC).", "r²SCAN relaxation in a fixed cell, 2 runs (24 k-points): 40 s (55 atoms, 4 steps) and 44 s (54 atoms, 5 steps) on 16 vCPUs (AMD EPYC).", "r²SCAN single point, 5 runs: from 27 s (54 atoms, 24 k-points) to 3.0 min (54 atoms, 192 k-points) on 16 vCPUs (AMD EPYC), summing to 5.8 min.", "r²SCAN single point (11 atoms, 120 k-points): 20 s on 4 vCPUs (AMD EPYC).", "Together these used 2.0 vCPU-hours.", "Its runs, timed or not, include those on the perfect crystal, but not any shared ones behind its element's energy."]}}